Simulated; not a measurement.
{"formula": "K3TcO4", "space_group": "Pmn2_1", "property": "electric field gradients and quadrupole couplings", "method": {"name": "r²SCAN", "program": "dft", "known_error": "In our tests on 74 crystals, 83 quadrupole couplings of various elements lay typically 10% from the measured ones, and within 25% four times in five, though small ones can be far off."}, "notes": ["The gradients are for atoms at rest. Vzz is the tensor's principal value of largest size. A coupling is the size of eQVzz/h, for the isotope's tabulated quadrupole moment Q (Stone, IAEA, INDC(NDS)-0833, 2021). A site's number counts its element's sites in the structure's order.", "The remaining notes are on the crystal's structure and ground state.", "The gap in r²SCAN is typically 20 to 30% too narrow, by our tests."], "structure": {"cell": {"a": 8.824, "b": 6.158, "c": 5.668}, "sites": [["K", "2a", 0, 0.1989, 0], ["K", "4b", 0.2446, 0.309, 0.4721], ["Tc", "2a", 0, 0.7879, 0.4357], ["O", "2a", 0, 0.0781, 0.4754], ["O", "2a", 0, 0.59, 0.2], ["O", "4b", 0.1955, 0.7428, 0.5205]], "relaxed_in": "r²SCAN", "starting_structure": "a calculated one from the Alexandria database"}, "values": {"sites": {"K1": {"Vzz_1e21_V_per_m2": 2.01, "asymmetry": 0.32, "Vzz_axis": "at 57° to its shortest bond (to O)", "isotope": "39K", "quadrupole_coupling_size_MHz": 2.93, "highest_NQR_line_MHz": 1.49}, "K2": {"Vzz_1e21_V_per_m2": -2.8, "asymmetry": 0.34, "Vzz_axis": "at 27° to its shortest bond (to O)", "isotope": "39K", "quadrupole_coupling_size_MHz": 4.08, "highest_NQR_line_MHz": 2.08}, "Tc": {"Vzz_1e21_V_per_m2": 8.76, "asymmetry": 0.36, "isotope": "99Tc", "quadrupole_coupling_size_MHz": 27.3, "highest_NQR_line_MHz": 4.51}, "O1": {"Vzz_1e21_V_per_m2": 6.83, "asymmetry": 0.39, "isotope": "17O", "quadrupole_coupling_size_MHz": 4.23, "highest_NQR_line_MHz": 1.23}, "O2": {"Vzz_1e21_V_per_m2": 6.8, "asymmetry": 0.41, "isotope": "17O", "quadrupole_coupling_size_MHz": 4.21, "highest_NQR_line_MHz": 1.22}, "O3": {"Vzz_1e21_V_per_m2": 6.6, "asymmetry": 0.55, "isotope": "17O", "quadrupole_coupling_size_MHz": 4.09, "highest_NQR_line_MHz": 1.16}}}, "ground_state": {"method": "r²SCAN", "program": "dft", "energy_above_hull_meV_per_atom": 13, "magnetic_order": "none"}, "notes_on_the_results": {"notes": ["The remaining notes are on the crystal's structure and ground state.", "Another structure of this formula, one built by analogy with a form of K₃MnO₄, in space group I-42m, lies 6 meV per atom below the crystal."]}, "run_times": {"this_property": ["r²SCAN single point with electric field gradients (16 atoms, 120 k-points): 56 s on 4 vCPUs (Intel Xeon)."]}}